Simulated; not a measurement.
{"formula": "Pd3Au3Ga2", "space_group": "P-62m", "property": "plasma frequency and Fermi velocity", "method": {"name": "r²SCAN", "program": "The DFT code and BoltzTraP2 26.3.1", "known_error": "In our tests on 28 metals, its plasma frequencies missed the measured ones by 13% in the median and were mostly too high, most of all in the magnets Fe and FeSn, at 1.7 and 2.6 times the measured."}, "notes": ["BoltzTraP2 interpolated the bands from 336 irreducible k-points. The sums over the Fermi surface are at 300 K, without spin–orbit coupling. The plasma frequency is Drude's, unscreened. All electrons are taken to have one mean free path λ, which isn't calculated. Correlations that make electrons heavier are left out."], "structure": {"cell": {"a": 7.032, "c": 2.955}, "sites": [["Pd", "3f", 0.4015, 0, 0], ["Au", "3g", 0.7641, 0, 0.5], ["Ga", "2d", "1/3", "2/3", 0.5]], "relaxed_in": "r²SCAN", "starting_structure": "a calculated one from the Alexandria database"}, "values": {"plasma_frequency_eV": 6.02, "rms_fermi_velocity_1e5_m_per_s": 6.79, "resistivity_times_mean_free_path_1e-16_ohm_m2": 10.9, "lowest_plasma_frequency_eV": 5.25, "highest_plasma_frequency_eV": 6.38, "resistivity_times_mean_free_path_along_best_axis_1e-16_ohm_m2": 10.8, "resistivity_times_mean_free_path_along_worst_axis_1e-16_ohm_m2": 11.1}, "ground_state": {"method": "r²SCAN", "program": "dft", "energy_above_hull_meV_per_atom": 37, "magnetic_order": "none"}, "notes_on_the_results": {"notes": ["The plasma frequency is 6.38 eV in the ab plane and 5.25 along c, with a root mean square of 6.02. On their own k-mesh, these sums have 0.48 states per eV and atom at the Fermi level.", "The resistivity times λ is 10.8 × 10⁻¹⁶ Ω m² in the ab plane and 11.1 along c, with a harmonic mean of 10.9."]}, "run_times": {"this_property": ["r²SCAN single point with band energies, 2 runs (8 atoms, 468 k-points): 25 s (bands at 72 k-points) and 37 s (bands at 168 k-points) on 4 vCPUs (AMD EPYC).", "r²SCAN single point with band energies, 3 runs (8 atoms, 468 k-points): from 18 s (bands at 336 k-points) to 23 s (bands at 320 k-points) on 16 vCPUs (AMD EPYC), summing to 61 s.", "BoltzTraP2, band interpolation and Boltzmann transport, 3 runs (8 atoms, 6 bands): from 11 s (168 irreducible k-points) to 15 s (72 irreducible k-points) on 4 vCPUs (AMD EPYC), summing to 39 s.", "Together these used 23 vCPU-minutes."]}}